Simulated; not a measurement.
{"formula": "C14H16FeN2O6", "space_group": "P2_1/c", "property": "band gap", "method": {"name": "HSE06, without phonons or spin–orbit coupling", "program": "dft", "known_error": "In our tests on 44 magnetic insulators of 3d metals, HSE06 missed the measured gap, mostly an edge of absorption, by 0.7 eV on average, and was usually too wide."}, "notes": ["Excitations within a partly filled d shell can absorb light far below this gap.", "The remaining notes are on the crystal's structure and ground state.", "r²SCAN+rVV10 can choose the wrong magnetic order, or give one to a crystal that really has none."], "caution": "The crystal's structure or ground state is in some doubt; see the notes after the results.", "values": {"band_gap_eV": 2.64, "gap_type": "direct", "valence_top_at": "Γ", "conduction_bottom_at": "Γ", "least_direct_gap_eV": 2.64}, "structure": {"cell": {"a": 9.113, "b": 8.41, "c": 11.056, "beta": 124.83}, "sites": [["N", "4e", 0.2579, 0.0696, 0.0554], ["H", "4e", 0.0183, 0.1542, 0.2004], ["H", "4e", 0.0899, 0.5151, 0.7872], ["H", "4e", 0.1504, 0.1779, 0.8548], ["H", "4e", 0.1754, 0.0441, 0.64], ["H", "4e", 0.2792, 0.7044, 0.3438], ["H", "4e", 0.3014, 0.0426, 0.5648], ["H", "4e", 0.3898, 0.5335, 0.7611], ["H", "4e", 0.4413, 0.2283, 0.4113], ["Fe", "2a", 0, 0, 0], ["C", "4e", 0.1456, 0.6676, 0.0241], ["C", "4e", 0.2615, 0.5298, 0.1231], ["C", "4e", 0.2735, 0.153, 0.9602], ["C", "4e", 0.4085, 0.6668, 0.3714], ["C", "4e", 0.408, 0.0346, 0.1873], ["C", "4e", 0.4223, 0.5797, 0.2707], ["C", "4e", 0.437, 0.2045, -0.0071], ["O", "4e", 0.0895, 0.0583, 0.2172], ["O", "4e", 0.0962, 0.6672, 0.8914], ["O", "4e", 0.1028, 0.7277, 0.5797]], "relaxed_in": "r²SCAN+rVV10", "starting_structure": "a measured one from the Crystallography Open Database"}, "ground_state": {"method": "r²SCAN+rVV10", "program": "dft", "energy_above_hull_meV_per_atom": 154, "band_gap_eV": 1.11, "magnetic_order": "ferromagnetic", "kind_of_order_is_decided_in_this_method": false}, "notes_on_the_results": {"notes": ["Both edges belong to the minority spin.", "The remaining notes are on the crystal's structure and ground state.", "The magnetic order is undecided, since the lowest states are too close to rank with confidence.", "The gap depends on the order: in r²SCAN+rVV10 and on the same k-points, another state, with opposed spins and no net moment, has a gap that is 0.09 eV wider."]}, "run_times": {"this_property": ["HSE06 single point with band energies (78 atoms, 12 k-points, bands at 7 k-points, spin-polarised): 1.7 min on 32 vCPUs (AMD EPYC)."]}}